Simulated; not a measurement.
{"material": "amorphous Hf₅₃Sc₄₇ oxide", "family": "amorphous high-κ oxides", "design": {"base": "Hf", "second": "Sc", "second_percent": 47, "third": null, "third_percent": 0, "fourth": null, "fourth_percent": 0, "nitrogen": 0}, "nominal_atomic_percent": {"Hf": 19.17, "O": 63.83, "Sc": 17.0}, "method": "One cell of this glass, which learned potentials quenched from the melt and DFT then relaxed. One cell's values scatter about the glass's. Springs kept the hot anions from pairing. So fast a quench leaves more disorder than a real glass has, and the composition may really crystallise or unmix. VASP then calculated the cells in r²SCAN+rVV10 at one k-point, without spin. A cell counts as relaxed if no force is over 0.15 eV/Å. A learned potential proposes how the ions follow a strain or a field, and directions in which it slides are pinned. That can leave one cell's modulus a fifth too high. The moduli are Voigt's averages, an upper bound. Neighbours are counted within 1.32 times the cation's usual distance to its three nearest anions, and their means are over the cations. The mean bond length averages each kind of bond's median. The formation energy is from the elements' crystals and molecules, whose runs had their own cutoff and k-meshes, with no correction. The electrons' responses are plain r²SCAN's. The spectrum is of independent electrons on a finer mesh, with the empty bands raised by HSE06's shift. Tauc's line is fitted where α is 30,000 to 200,000 per cm, and no gap is given where it ends well below the cells' lowest transitions. The index is at 633 nm, from ε∞ in a finite field, with that spectrum's dispersion.", "check_against_measurements": {"summary": "Against measurements on dense films and bulk glasses of oxides and oxynitrides, this method's mean error, and its root-mean-square error in a change, were: density 1% low and 5% (45 cases); Young's modulus 18% low and 21% (29 cases); index 1% high and 3% (34 cases); dielectric constant κ 3% low and 37% (76 cases); Tauc gap 13% low and 23% (31 cases, and 1 with no value). Over amorphous materials of all sorts, they were 1% high and 2% for 50 bond lengths, and 1% high and 13% for 53 coordination numbers. No formation energy or thermal conductivity was compared.", "properties": {"density": {"bar": "met", "least_change_taken_as_resolved": "12%"}, "Young's modulus": {"bar": "missed, with an error in a change of 21% (23% among films), against a bar of 11% and 64% for predicting no change", "least_change_taken_as_resolved": "26%"}, "refractive index": {"bar": "missed, with an error in a change of 4.1% among films, against a bar of 3.5% and 19% for predicting no change", "least_change_taken_as_resolved": "7%"}, "dielectric constant κ": {"bar": "missed, with an error in a change of 37% (45% among films), against a bar of 15% and 90% for predicting no change", "least_change_taken_as_resolved": "57%"}, "Tauc gap": {"bar": "missed, with an error in a change of 23%, against a bar of 9% and 39% for predicting no change", "least_change_taken_as_resolved": "26%"}, "mean bond length": {"bar": "missed, with an error in a change of 2.7% among films, against a bar of 2% and 22% for predicting no change", "least_change_taken_as_resolved": "4%"}, "mean coordination number": {"bar": "missed, with an error in a change of 13% (15% among films), against a bar of 10% and 69% for predicting no change", "least_change_taken_as_resolved": "17%"}}}, "atoms_in_the_cell": {"Hf": 19, "O": 65, "Sc": 18}, "density_g_per_cm3": 7.012, "youngs_modulus_gpa": 155.698, "mean_coordination": 6.27, "mean_bond_length_angstrom": 2.116, "formation_energy_ev_per_atom": -3.772, "static_dielectric_constant": 18.98, "refractive_index": 2.094, "tauc_gap_ev": 5.312, "bulk_modulus_gpa": 145.506, "shear_modulus_gpa": 58.902, "electronic_dielectric_constant": 4.252, "hse06_gap_between_levels_at_gamma_ev": 5.254, "failures": [], "structure_from_the_learned_potential": {"cubic_cell_side_angstrom": 10.764, "positions_angstrom": {"Hf": [[4.89, 5.12, 4.816], [8.667, 8.631, 0.374], [3.838, 2.043, 6.818], [9.562, 3.496, 7.911], [9.757, 2.225, 0.25], [5.197, 6.103, 1.974], [7.162, 0.004, 5.499], [4.739, 1.917, 3.396], [7.73, 5.738, 10.172], [9.718, 0.108, 8.501], [6.605, 8.732, 3.095], [10.151, 8.102, 6.307], [4.098, 4.629, 9.185], [1.822, 5.658, 6.979], [1.532, 1.558, 2.691], [2.135, 7.066, 3.751], [6.482, 0.395, 0.764], [10.694, 4.383, 3.924], [7.954, 3.078, 4.937]], "O": [[7.597, 10.215, 9.954], [1.466, 5.705, 0.189], [10.67, 1.761, 7.586], [5.947, 5.373, 9.196], [10.053, 9.346, 9.8], [3.191, 0.561, 3.66], [0.537, 0.215, 4.0], [6.616, 5.22, 0.991], [7.841, 10.713, 7.395], [7.761, 9.897, 1.75], [5.066, 8.875, 8.06], [8.736, 3.868, 3.262], [8.711, 4.066, 0.443], [8.371, 9.426, 4.236], [2.824, 9.196, 6.761], [6.145, 8.962, 5.259], [2.174, 9.022, 9.903], [3.174, 1.14, 8.766], [7.205, 7.67, 10.029], [0.172, 6.098, 2.679], [2.191, 1.103, 6.149], [0.657, 8.295, 4.59], [5.609, 6.331, 6.57], [10.727, 3.574, 9.835], [2.951, 3.313, 10.312], [3.337, 6.395, 5.537], [8.016, 7.493, 2.223], [4.654, 10.361, 0.335], [2.37, 0.303, 1.181], [4.007, 5.648, 0.37], [1.144, 5.539, 4.997], [3.185, 2.695, 2.207], [5.659, 4.141, 3.139], [9.795, 3.57, 5.687], [5.287, 3.245, 7.941], [2.911, 3.75, 7.624], [5.573, 2.089, 1.575], [6.524, 1.688, 4.444], [9.2, 6.766, 4.95], [9.431, 6.711, 0.048], [7.727, 2.863, 7.017], [10.63, 0.977, 1.633], [0.601, 3.566, 1.861], [5.566, 10.537, 2.853], [4.236, 3.166, 5.127], [3.065, 6.225, 8.605], [10.238, 9.127, 1.776], [2.399, 7.975, 1.808], [0.348, 0.942, 9.905], [8.411, 5.093, 8.36], [6.929, 4.769, 5.398], [10.489, 10.031, 6.815], [5.458, 0.799, 6.704], [1.037, 2.775, 4.266], [5.198, 8.085, 1.746], [5.907, 6.763, 3.884], [3.372, 8.657, 4.173], [8.142, 1.654, 1.433], [0.571, 7.1, 7.41], [8.213, 7.975, 7.095], [3.45, 5.547, 3.027], [8.907, 1.136, 4.837], [0.569, 4.304, 7.615], [5.775, 1.603, 9.969], [8.689, 1.897, 9.243]], "Sc": [[2.564, 4.388, 1.322], [1.482, 2.641, 8.816], [0.149, 1.51, 5.594], [7.222, 3.484, 1.83], [3.852, 1.464, 0.025], [0.806, 10.035, 0.341], [3.715, 9.634, 2.108], [6.631, 4.663, 7.449], [10.484, 5.205, 0.761], [7.298, 6.992, 5.549], [2.614, 7.197, 10.601], [9.362, 0.062, 2.95], [4.407, 8.111, 6.172], [6.966, 8.897, 8.464], [6.7, 1.57, 8.289], [9.75, 7.669, 3.203], [3.367, 9.839, 8.549], [2.106, 10.052, 5.071]]}}, "structure_relaxed_by_dft": {"cubic_cell_side_angstrom": 10.746, "positions_angstrom": {"Hf": [[4.868, 5.106, 4.811], [8.651, 8.618, 0.378], [3.835, 2.046, 6.814], [9.544, 3.5, 7.895], [9.741, 2.227, 0.252], [5.186, 6.1, 1.979], [7.152, 0.008, 5.501], [4.724, 1.916, 3.391], [7.721, 5.727, 10.158], [9.697, 0.111, 8.494], [6.583, 8.724, 3.104], [10.133, 8.08, 6.291], [4.09, 4.629, 9.172], [1.83, 5.648, 6.969], [1.523, 1.559, 2.687], [2.132, 7.05, 3.744], [6.477, 0.394, 0.766], [10.66, 4.392, 3.927], [7.938, 3.07, 4.928]], "O": [[7.598, 10.201, 9.943], [1.467, 5.694, 0.173], [10.638, 1.755, 7.58], [5.941, 5.357, 9.193], [10.038, 9.333, 9.789], [3.178, 0.564, 3.665], [0.526, 0.213, 3.995], [6.6, 5.219, 0.993], [7.831, 10.692, 7.393], [7.75, 9.882, 1.768], [5.061, 8.854, 8.042], [8.717, 3.861, 3.252], [8.691, 4.061, 0.431], [8.382, 9.373, 4.242], [2.831, 9.203, 6.753], [6.143, 8.953, 5.25], [2.181, 9.017, 9.898], [3.172, 1.151, 8.74], [7.195, 7.658, 10.011], [0.199, 6.088, 2.669], [2.176, 1.123, 6.145], [0.657, 8.281, 4.587], [5.593, 6.308, 6.561], [10.705, 3.573, 9.804], [2.938, 3.31, 10.294], [3.33, 6.391, 5.53], [7.995, 7.48, 2.223], [4.642, 10.334, 0.32], [2.369, 0.307, 1.183], [3.999, 5.628, 0.369], [1.149, 5.525, 4.997], [3.176, 2.697, 2.206], [5.646, 4.132, 3.13], [9.774, 3.567, 5.682], [5.273, 3.235, 7.939], [2.919, 3.77, 7.598], [5.545, 2.088, 1.558], [6.513, 1.69, 4.421], [9.199, 6.707, 4.934], [9.413, 6.708, 0.069], [7.708, 2.861, 6.999], [10.605, 0.973, 1.635], [0.59, 3.546, 1.833], [5.551, 10.527, 2.845], [4.228, 3.152, 5.113], [3.07, 6.236, 8.592], [10.229, 9.113, 1.781], [2.406, 7.947, 1.807], [0.351, 0.946, 9.895], [8.393, 5.094, 8.34], [6.915, 4.762, 5.382], [10.463, 10.005, 6.812], [5.461, 0.8, 6.678], [1.017, 2.775, 4.252], [5.2, 8.079, 1.735], [5.891, 6.757, 3.883], [3.371, 8.645, 4.165], [8.116, 1.654, 1.412], [0.564, 7.081, 7.405], [8.197, 7.95, 7.071], [3.447, 5.534, 3.028], [8.886, 1.122, 4.841], [0.579, 4.284, 7.587], [5.761, 1.596, 9.949], [8.665, 1.898, 9.227]], "Sc": [[2.556, 4.381, 1.321], [1.471, 2.636, 8.786], [0.149, 1.516, 5.594], [7.197, 3.484, 1.82], [3.855, 1.471, 0.031], [0.808, 10.017, 0.339], [3.702, 9.611, 2.094], [6.613, 4.652, 7.439], [10.47, 5.192, 0.743], [7.297, 6.95, 5.526], [2.62, 7.178, 10.562], [9.362, 0.042, 2.962], [4.404, 8.104, 6.159], [6.956, 8.874, 8.448], [6.697, 1.571, 8.276], [9.732, 7.648, 3.191], [3.377, 9.833, 8.548], [2.1, 10.039, 5.063]]}}, "run_times": ["melt and quench on the learned potential PET-MAD-S 1.6 (with VASP's single points, to correct its pressure), 6 runs (97 to 102 atoms): 6,045 to 9,091 s each on 4 vCPUs (AMD EPYC, Intel Xeon).", "r²SCAN+rVV10 relaxation in VASP, 6 runs (97 to 102 atoms): 336 to 1,032 s each on 16 vCPUs (AMD EPYC, Intel Xeon).", "r²SCAN response to a field in VASP, 4 runs (97 to 102 atoms): 1,731 to 1,944 s each on 16 vCPUs (AMD EPYC).", "r²SCAN+rVV10 force constants in VASP, 4 runs (97 to 102 atoms): 698 to 945 s each on 16 vCPUs (AMD EPYC, Intel Xeon).", "r²SCAN+rVV10 elastic constants in VASP, 6 runs (97 to 102 atoms): 1,049 to 1,805 s each on 16 vCPUs (AMD EPYC, Intel Xeon).", "HSE06 levels in VASP, 4 runs (97 to 102 atoms): 169 to 380 s each on 16 vCPUs (AMD EPYC, Intel Xeon).", "r²SCAN optical spectrum in VASP, 4 runs (97 to 102 atoms): 543 to 1,012 s each on 16 vCPUs (AMD EPYC, Intel Xeon)."]}